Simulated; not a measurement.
{"formula": "SiP2O7", "space_group": "P6_3/m", "property": "large polarons", "method": {"name": "r²SCAN, by Fröhlich's model and Feynman's solution of it, from the band masses, the Born charges and the vibrations at Γ", "program": "dft", "known_error": "In our tests on six simple semiconductors and halides, the electrons' coupling lay within 20% of the value that follows from measurements in five (listed by Devreese, arXiv:cond-mat/0004497) and was half of it in CuCl (whose measured phonon we took from memory), and holes, edges of d or f bands and compounds of Pb, Bi or Po weren't tested."}, "notes": ["Masses are in electron masses, at the polar phonons' energy from each band edge, and α is the Fröhlich coupling. The model leaves out short-range forces, which can trap a carrier whatever its α.", "The remaining notes are on the crystal's structure and ground state.", "A real form can lie above another if it is made at high pressure or temperature. DFT can also misrank two forms, as r²SCAN puts rutile above anatase, and hcp Co above bcc.", "The gap in r²SCAN is typically 20 to 30% too narrow, by our tests."], "structure": {"cell": {"a": 4.718, "c": 12.032}, "sites": [["Si", "2b", 0, 0, 0], ["P", "4f", "1/3", "2/3", 0.12], ["O", "2c", "1/3", "2/3", 0.25], ["O", "12i", 0.0637, 0.3298, 0.086]], "relaxed_in": "r²SCAN", "starting_structure": "a measured one from the Crystallography Open Database"}, "values": {"electron_frohlich_coupling": 1.86, "electron_polaron_binding_meV": 208, "electron_polaron_mass_m_e": 0.77, "hole_frohlich_coupling": 4.09, "hole_polaron_binding_meV": 472, "hole_polaron_mass_m_e": 9.9, "mean_longitudinal_polar_phonon_meV": 110}, "ground_state": {"method": "r²SCAN", "program": "dft", "energy_above_hull_meV_per_atom": 6, "magnetic_order": "none"}, "notes_on_the_results": {"notes": ["ε∞ is 2.51 and ε₀ is 5.78, and 1/ε∞ − 1/ε₀, as a mean over directions, is 0.225. The longitudinal polar modes that screen most lie between 70 and 160 meV.", "Electrons, at Γ: the conductivity mass is 0.54, and α uses ⟨√m⟩² = 0.53. Summed over the polar modes, α is 1.86, and with a mean phonon of 109 meV the length √(ħ/2mω) is 8.1 Å. The polaron is bound by 208 meV, and its mass is 0.77.", "Holes, at Γ: the conductivity mass is 3.1, and α uses ⟨√m⟩² = 2.6, over 2 bands. Summed over the polar modes, α is 4.09, and with a mean phonon of 109 meV the length √(ħ/2mω) is 3.7 Å. The polaron is bound by 472 meV, and its mass is 9.9. With the band's anisotropy, the coupling adds to the polaron's mass, to first order, as α = 5.01 would in a round band. The bands' mixing, which is left out, would make the polaron heavier. By direction and band, the masses run from about 1.3 to 9.1 or more, so one mass stands for them only roughly. So heavy a carrier, with so short a length, may really be a small polaron, which this model doesn't describe. Many carriers would lie further from the edge than the band was followed, so the conductivity mass and the polaron's mass are rough. Another valley at M, 0.06 eV further from the gap, is left out.", "Each band within 0.12 eV of an edge is calculated out to 0.4 Å⁻¹ from it, and interpolated smoothly between the calculated directions. The conductivity mass is from the carriers' mean squared speed in those bands, by Boltzmann's weights. Their kT is set to two fifths of the phonons' energy, so that a parabolic band's current would be carried at that energy.", "For the coupling and the range of masses, a band is taken as a parabola in each direction, which understates α and the polaron's mass where it flattens further out. Where it doesn't reach the phonons' energy, the parabola is fitted where it comes nearest to that, and is rough. In the coupling, a split-off band counts by its Boltzmann factor at 300 K, or is left out if it's over 0.04 eV away and flat in some direction. A polaron's mass is the conductivity mass times the factor that Feynman's whole solution gives for the ellipsoid that best fits its band.", "The remaining notes are on the crystal's structure and ground state.", "The crystal's relaxation began in space group P6_3 with 20 atoms in the primitive cell, and ended within 0.03 Å of the higher symmetry of space group P6_3/m.", "The crystal lies 6 meV per atom above another structure of this formula, a measured one (COD 8103663) in space group P2_1/c."]}, "run_times": {"this_property": ["r²SCAN DFPT Γ-point phonons, permittivity and Born charges with their ground state (20 atoms, 50 k-points, 50-point k-mesh for the density and further k-points of its own for the field's response): 24 s on 16 vCPUs (AMD EPYC).", "r²SCAN single point with band energies (20 atoms, 50 k-points, bands at 49 k-points): 7 s on 16 vCPUs (AMD EPYC).", "r²SCAN single point with band energies, 4 runs (20 atoms, 50 k-points): from 10 s (bands at 21 k-points) to 65 s (bands at 169 k-points) on 4 vCPUs, summing to 97 s.", "Together these used 15 vCPU-minutes."]}}